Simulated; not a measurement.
{"formula": "Sc3AlB4", "space_group": "Pmmm", "property": "optical response and colour of a metal", "method": {"name": "r²SCAN", "program": "dft", "known_error": "In our tests on 21 metals, its reflectance near 633 nm missed the measured one by 4 percentage points in the median, but by 19 to 28 in copper, TiN and AuAl₂, and in an earlier test by 38 in VN."}, "notes": ["The spectrum is that of independent particles, without local fields or spin–orbit coupling. The free electrons' damping isn't calculated, but taken as 0.1 eV. The transitions between bands are smeared by 0.1 eV, and their lifetimes, which would smooth peaks and dips, are left out.", "A reflectance is a flat surface's at normal incidence, and the colour is that of its mirror reflection in daylight. They and ε are means over polarisations. The film is free-standing and has that mean ε, and the sunlight is AM1.5G. The sphere is far smaller than the wavelength, and a value for a range is a mean over photon energy. The dip is the lowest clear local minimum from 390 to 750 nm, and its place is only rough.", "The lowest plasmon is taken as the first energy at which ε₁ rises through zero with an ε₂ under 2, or under 5 if that zero is sharp. The strongest peak of energy loss can lie far higher. Over 8 eV ε₁ often grazes zero, so the plasmon can be many eV wide, and another zero could have counted. Its energy hasn't been tested against measurement."], "structure": {"cell": {"a": 3.159, "b": 3.566, "c": 8.635}, "sites": [["Sc", "1a", 0, 0, 0], ["Sc", "2s", 0.5, 0, 0.3093], ["Al", "1g", 0, 0.5, 0.5], ["B", "2r", 0, 0.5, 0.2054], ["B", "2t", 0.5, 0.5, 0.1057]], "relaxed_in": "r²SCAN", "starting_structure": "a calculated one from the Open Quantum Materials Database"}, "values": {"unscreened_plasma_energy_of_free_electrons_eV": 3.94, "least_unscreened_plasma_energy_over_polarisations_eV": 3.36, "polarisation_of_plasmon_and_onset": "along a", "lowest_plasmon_eV": 18.42, "interband_onset_eV": null, "reflectance_percent": {"450 nm": 41, "550 nm": 42, "633 nm": 42, "650 nm": 42}, "permittivity_at_633_nm": {"ε1": 3.9, "ε2": 13}, "dip_in_reflectance": {"wavelength_nm": 580, "reflectance_percent": 41}, "interband_ε2": {"0.5 eV": 31, "0.75 eV": 24, "1 eV": 20, "1.25 eV": 19, "1.5 eV": 15, "2 eV": 13, "3 eV": 12, "5 eV": 8.8}, "colour_CIELAB": {"L*": 71, "a*": -3, "b*": 0, "C*": 3}, "sunlight_absorbed_by_an_opaque_piece_percent": 51, "daylight_through_a_10_nm_film_percent": 33, "width_of_hyperbolic_range_eV": 0.0, "absorption_of_a_small_sphere_in_water_um2_per_um3": {"400 to 700 nm": 15, "700 to 1350 nm": 8.1}, "mean_interband_ε2_from_800_to_2500_nm": 21}, "ground_state": {"method": "r²SCAN", "program": "dft", "energy_above_hull_meV_per_atom": 36, "magnetic_order": "none"}, "notes_on_the_results": {"notes": ["The free electrons' plasma energy is 3.94 eV (4.9 along a, 3.4 along b and 3.4 along c). The plasmon is given for light polarised along a, where the crystal conducts best. That polarisation's ε₁ first rises through zero at 1.49 eV, but with an ε₂ of 9.6 that is too damped to count as a plasmon. The lowest zero that is sharp, or has little loss, is the plasmon at 18.42 eV.", "Up to 8 eV, the mean ε₂ of the transitions between bands has a local peak of 32 at 0.5 eV. For light polarised along a, the ε₂ of the transitions between bands is already over 1 at 0.3 eV, the lowest energy that is looked at, so no onset is given. A clear window, in which it stays under 1 just above the plasmon, is looked for only where the plasmon lies under 5 eV.", "At 633 nm, by axis, ε is 6.0 + 10i along a, 3.2 + 11i along b and 2.6 + 18i along c. Depending on the polarisation, it reflects 36% along a, 40% along b and 49% along c, a contrast of 13 points.", "The absorption of a small sphere of it in water has no strong, clear peak between 0.5 and 5 eV, but rises to 50 μm² per μm³ by 5 eV. The sphere's plasmon needs ε₁ near −3.5 and a small ε₂.", "From 4.96 eV to 6.90 eV, ε₁ is negative for one polarisation and positive for another, and that is the widest of several such stretches. But to count as hyperbolic it has to be larger in size than ε₂ in both, and no such range is 0.05 eV wide. Within that stretch it comes nearest at 5.90 eV, where ε is 1.5 + 6.8i along a, −0.85 + 8.1i along b and −2.1 + 9.4i along c."]}, "run_times": {"this_property": ["r²SCAN single point with independent-particle optics (8 atoms, 616 k-points, 308-point k-mesh for the optics, 72 bands, k·p interpolation between the k-points): 41 s on 4 vCPUs (AMD EPYC)."]}}